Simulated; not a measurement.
{"formula": "Ba2Cu2Ga", "space_group": "Immm", "property": "relaxed structure and formation energy", "method": {"name": "r²SCAN", "program": "dft", "known_error": "On alloys and other crystals with few anions or none in our tests, it missed measured formation enthalpies by 0.05 eV per atom and volumes by 1.5% on average. Its competing phases and elements may have used any of our builds. Put on one zero, their energies agreed within 0.13 meV per atom in nine of ten, but about one magnetic run in fifty ended in another state."}, "notes": ["A learned potential took the relaxation's first steps, and DFT finished it. No distortion of lower symmetry was looked for, except any that an order of spins or orbitals brings, so the crystal may be unstable against one.", "The hull is built from a list of measured and predicted phases of these elements, in the same method. Most of those were relaxed by a learned potential and then loosely by DFT, which in a few left the potential's cell as it was.", "In our tests the cohesive energies of 22 transition metals missed by 0.4 eV per atom on average, and a compound carries its elements' errors in proportion.", "The states at the Fermi level are averaged over about 0.1 eV.", "The formation energy is relative to bcc Ba, fcc Cu and α-Ga."], "caution": "Some of these results are doubtful; see the notes after them.", "structure": {"cell": {"a": 4.395, "b": 6.24, "c": 10.027}, "sites": [["Ba", "4i", 0, 0, 0.3198], ["Cu", "4g", 0, 0.1933, 0], ["Ga", "2b", 0, 0.5, 0.5]], "relaxed_in": "r²SCAN", "before_relaxation": {"source": "a calculated one from the Alexandria database", "space_group": "Immm", "cell": {"a": 4.404, "b": 6.304, "c": 10.171}, "sites": [["Ba", "4i", 0, 0, 0.3177], ["Cu", "4g", 0, 0.1991, 0], ["Ga", "2b", 0, 0.5, 0.5]]}}, "values": {"formation_energy_eV_per_atom": -0.166, "energy_above_hull_meV_per_atom": 54, "cohesive_energy_eV_per_atom": 3.11, "band_gap_eV": 0.0, "states_at_fermi_level_per_eV_per_atom": 0.78, "unenhanced_sommerfeld_coefficient_mJ_per_K2_per_mol_of_atoms": 1.84, "density_g_per_cm3": 5.69, "volume_Å3_per_atom": 27.5, "magnetic_order": "none", "dimensions_of_bonding": 3, "is_polar": false, "nearest_neighbours_Å": {"Cu–Cu": 2.41, "Cu–Ga": 2.51, "Ba–Cu": 3.43}, "neighbours": {"Ba": "6 Cu at 3.43 Å, 4 Ga (2 at 3.61 and 2 at 3.89 Å) and 5 Ba (1 at 3.61 and 4 at 4.06 Å)", "Cu": "1 Cu at 2.41 Å, 2 Ga at 2.51 Å and 6 Ba at 3.43 Å", "Ga": "4 Cu at 2.51 Å and 8 Ba (4 at 3.61 and 4 at 3.89 Å)"}, "lowest_mixture_of_other_formulas": [{"formula": "BaCuGa", "space_group": "P2_13", "share_of_atoms": 0.6, "formation_energy_eV_per_atom": -0.341, "structure_is_from": "Alexandria"}, {"formula": "BaCu", "space_group": "P6_3/mmc", "share_of_atoms": 0.4, "formation_energy_eV_per_atom": -0.039, "structure_is_from": "the Materials Project"}], "energy_above_that_mixture_meV_per_atom": 54}, "notes_on_the_results": {"notes": ["Another structure of this formula, one from Alexandria in space group R-3m, lies 24 meV per atom below the crystal. That structure has a formation energy of −0.190 eV per atom and 30.6 Å³ per atom, and is listed with 5 atoms in its primitive cell. On its own mesh of k-points, that structure's gap is zero in r²SCAN.", "The relaxed crystal is itself among the listed phases, one built by analogy with a form of Ca₂Cu₂Ga.", "No lower state came from starting with parallel or opposed spins."]}, "run_times": {"relaxation_and_ground_state": ["The learned potential PET-MAD, first guess at the structure, which DFT may not use (5 atoms): 11 s on 4 vCPUs (AMD EPYC).", "r²SCAN single point, 10 runs: from 5 s (5 atoms, 256 k-points, light settings) to 26 s (10 atoms, 120 k-points, spin-polarised, light settings) on 4 vCPUs, summing to 2.2 min.", "r²SCAN single point, 2 runs (10 atoms, 128 k-points, spin-polarised, light settings): 9 s each on 16 vCPUs (AMD EPYC).", "r²SCAN relaxation (5 atoms, 288 k-points, 5 steps): 7 s on 4 vCPUs (AMD EPYC).", "r²SCAN single point with band energies (5 atoms, 320 k-points, bands at 249 k-points): 34 s on 4 vCPUs (AMD EPYC).", "Together these used 17 vCPU-minutes."]}}